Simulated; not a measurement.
{"formula": "MnAm2SbO7", "space_group": "Imma", "property": "Bader charges", "method": {"name": "r²SCAN+U (U = 1.7 eV on Mn), with Bader's analysis of the density", "program": "our DFT code", "known_error": "In our tests on over 100 crystals, our DFT code's and VASP's mean charges of an element differed by 0.01 e in the median, and by about 0.3 e at most, in perchlorates, where our DFT code's match a calculation with all the electrons."}, "notes": ["Sites are numbered by element in the order of the structure's list, and are given only where an element's atoms differ by 0.05 e or more.", "A Bader charge is not an oxidation state: in a salt it's usually smaller, and in an alloy it also counts how the atoms share the space.", "Our own script averages the atoms' charges, and gives any maximum of the density on a bond between two like atoms of a non-metal or metalloid to those atoms.", "Electrons between the atoms, as in an electride, count as an atom's unless the density has a maximum there.", "The values leave out spin–orbit coupling.", "The remaining notes are on the crystal's structure and ground state.", "Nearly all the compounds of Am from which the hull is built are copies of like elements' compounds, so a missing competing phase is likelier than usual.", "A partly filled 5f shell has several states in r²SCAN, and a calculation can end in one that is up to 0.1 eV per atom above the lowest, with another gap and another ranking of the magnetic orders. In our tests against measurement, r²SCAN bound trivalent americium too weakly, by about 0.8 eV for each Am atom, and tetravalent by 0.4. So it can make americium divalent where it really isn't.", "The ground state's moments on americium are the spins alone, without the orbital moments that spin–orbit coupling brings. In trivalent americium, the usual kind, the orbital moment cancels the spin, so americium may really have no moment.", "r²SCAN puts the filled 5f levels of americium too high and the empty ones too low, which can close a gap, and then makes its magnetic order unreliable.", "r²SCAN+U can choose the wrong magnetic order, or give one to a crystal that really has none."], "caution": "The crystal's structure or ground state is in some doubt; see the notes after the results.", "values": {"mean_charges_e": {"Mn": 1.79, "Am": 2.13, "Sb": 3.04, "O": -1.3}, "charges_of_unlike_sites_e": {"O1": -1.23, "O2": -1.34, "O3": -1.29, "O4": -1.31}, "mean_basin_volumes_Å3": {"Mn": 8.7, "Am": 16.9, "Sb": 9.2, "O": 12.8}}, "structure": {"cell": {"a": 7.216, "b": 7.517, "c": 10.443}, "sites": [["Mn", "4c", 0.25, 0.25, 0.25], ["Am", "4a", 0, 0, 0], ["Am", "4d", 0.25, 0.25, 0.75], ["Sb", "4b", 0, 0, 0.5], ["O", "4e", 0, 0.25, 0.1653], ["O", "4e", 0, 0.25, 0.5705], ["O", "4e", 0, 0.25, 0.8771], ["O", "16j", 0.203, 0.0319, 0.3751]], "relaxed_in": "r²SCAN+U (U = 1.7 eV on Mn)", "starting_structure": "a guess, made by putting other elements into another crystal's structure, with its cell estimated from like compounds, by learned potentials and a fit to DFT's volumes"}, "ground_state": {"method": "r²SCAN+U", "program": "our DFT code", "energy_above_hull_meV_per_atom": 16, "magnetic_order": "ferromagnetic", "kind_of_order_is_decided_in_this_method": false}, "notes_on_the_results": {"notes": ["The remaining notes are on the crystal's structure and ground state.", "The crystal comes out as a metal with its U, which suits insulators: a U favours moments, and an order of charges or orbitals that would open a gap can be missed."]}, "run_times": {"this_property": ["Our DFT code, r²SCAN+U single point with Bader charges (22 atoms, 384 k-points, spin-polarised): 1.9 min on 16 vCPUs (Intel Xeon)."]}}